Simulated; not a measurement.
{"formula": "YMgSb", "space_group": "I4/mmm", "property": "relaxed structure and formation energy", "method": {"name": "r²SCAN+rVV10", "program": "dft"}, "notes": ["A learned potential took the relaxation's first steps, and DFT finished it. No distortion of lower symmetry was looked for, except any that an order of spins or orbitals brings, so the crystal may be unstable against one.", "The values with spin–orbit coupling rest on a further run, with no atom moved. All the others leave it out.", "The hull is built from a list of measured and predicted phases of these elements, in the same method. Most of those were relaxed by a learned potential and then loosely by DFT, which in a few left the potential's cell as it was.", "In our tests the cohesive energies of 22 transition metals missed by 0.4 eV per atom on average, and a compound carries its elements' errors in proportion.", "The states at the Fermi level are averaged over about 0.1 eV.", "The formation energy is relative to hcp Y (ferromagnetic in r²SCAN+rVV10, unlike the real metal; the moments lower that metal by about 40 meV per Y atom), hcp Mg and rhombohedral Sb.", "Our list of phases has no other structure of this formula, so none was compared."], "structure": {"cell": {"a": 4.35, "c": 15.698}, "sites": [["Y", "4e", 0, 0, 0.1702], ["Mg", "4c", 0, 0.5, 0], ["Sb", "4e", 0, 0, 0.3649]], "relaxed_in": "r²SCAN+rVV10", "before_relaxation": {"source": "a calculated one, made by putting other elements into a structure from the Materials Project or the Crystallography Open Database and relaxing it with the learned potential PET-OMat", "space_group": "I4/mmm", "cell": {"a": 4.392, "c": 15.66}, "sites": [["Y", "4e", 0, 0, 0.1675], ["Mg", "4c", 0, 0.5, 0], ["Sb", "4e", 0, 0, 0.3624]]}}, "values": {"formation_energy_eV_per_atom": -0.874, "energy_above_hull_meV_per_atom": 62, "cohesive_energy_eV_per_atom": 3.86, "band_gap_eV": 0.0, "states_at_fermi_level_per_eV_per_atom": 0.34, "unenhanced_sommerfeld_coefficient_mJ_per_K2_per_mol_of_atoms": 0.81, "density_g_per_cm3": 5.25, "volume_Å3_per_atom": 24.75, "magnetic_order": "none", "formation_energy_with_spin_orbit_eV_per_atom": -0.874, "band_gap_with_spin_orbit_eV": 0.0, "states_at_fermi_level_with_spin_orbit_per_eV_per_atom": 0.34, "dimensions_of_bonding": 3, "is_polar": false, "nearest_neighbours_Å": {"Mg–Sb": 3.04, "Y–Sb": 3.06}, "neighbours": {"Y": "5 Sb (1 at 3.06 and 4 at 3.12 Å) and 4 Mg at 3.45 Å", "Mg": "4 Sb at 3.04 Å, 4 Mg at 3.08 Å and 4 Y at 3.45 Å", "Sb": "4 Mg at 3.04 Å and 5 Y (1 at 3.06 and 4 at 3.12 Å)"}, "shortest_distances_of_other_pairs_Å": {"Y–Y": 3.97}, "lowest_mixture_of_other_formulas": [{"formula": "YSb", "space_group": "Fm-3m", "share_of_atoms": 0.667, "formation_energy_eV_per_atom": -1.405, "structure_is_from": "the Materials Project"}, {"formula": "Mg", "share_of_atoms": 0.333}], "energy_above_that_mixture_meV_per_atom": 62}, "notes_on_the_results": {"notes": ["No lower state came from starting with parallel or opposed spins."], "on_the_method": {"known_error": "On compounds with a large volume per atom in our tests, it missed measured formation enthalpies by 0.06 eV per atom and volumes by 1.7% on average. Its competing phases and elements may have used any of our builds. Put on one zero, their energies agreed within 0.13 meV per atom in nine of ten, but about one magnetic run in fifty ended in another state."}}, "run_times": {"relaxation_and_ground_state": ["The learned potential PET-MAD, first guess at the structure, which DFT may not use (6 atoms): 14 s on 4 vCPUs (AMD EPYC).", "r²SCAN+rVV10 single point, 10 runs: from 4 s (6 atoms, 243 k-points, light settings) to 21 s (12 atoms, 128 k-points, spin-polarised, light settings) on 4 vCPUs (AMD EPYC), summing to 1.8 min.", "r²SCAN+rVV10 single point, 2 runs (12 atoms, 128 k-points, spin-polarised, light settings): 8 s each on 16 vCPUs (AMD EPYC).", "r²SCAN+rVV10 relaxation (6 atoms, 243 k-points, 5 steps): 9 s on 4 vCPUs (AMD EPYC).", "r²SCAN+rVV10 single point with band energies (6 atoms, 400 k-points, bands at 172 k-points): 8 s on 16 vCPUs (Intel Xeon).", "r²SCAN+rVV10 single point with density of states (6 atoms, 147 k-points, 1,176-point k-mesh for the density of states): 10 s on 4 vCPUs (AMD EPYC).", "r²SCAN+rVV10+SOC single point with density of states (6 atoms, 147 k-points, 1,176-point k-mesh for the density of states): 15 s on 16 vCPUs (AMD EPYC).", "Together these used 20 vCPU-minutes."]}}